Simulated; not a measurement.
{"formula": "Mg3In3Sn2", "space_group": "Pmmm", "property": "Mössbauer parameters", "of": {"nucleus": "119Sn"}, "method": {"name": "r²SCAN", "program": "dft", "known_error": "In our tests its isomer shifts missed 27 measured ones by 0.12 mm/s on average, and its splittings were typically a quarter off, and too large for tin(II)."}, "notes": ["The parameters are for atoms at rest. Velocities are for the γ ray of 23.87 keV. The splitting has the sign of eQVzz, for the excited level's tabulated quadrupole moment Q of −132 mb (Stone, IAEA, INDC(NDS)-0833, 2021).", "The isomer shift is against CaSnO₃ or SnO₂, from the density at the nucleus by a straight line that is fitted to the measured shifts of 27 sites. How well it ranks similar crystals hasn't been tested.", "Spin–orbit coupling is left out, which can move the gradients at and beside In and Sn. In our tests it moved some heavy elements' by next to nothing, and Bi's in Bi₂Se₃ by over half.", "Where the asymmetry is near 1, the signs and Vzz's axis say little.", "The remaining notes are on the crystal's structure and ground state.", "r²SCAN puts grey tin, the reference for Sn, about 0.1 eV per atom too far below white tin, the metal (against the real difference in Mehl et al., arXiv:2010.07168). So a metal's formation energy can be about 0.1 eV too high for each Sn atom, as our fit to measured intermetallics also finds, with a wide scatter. That changes its energy above the hull only where elemental Sn is a competing phase."], "values": {"sites": {"Sn": {"isomer_shift_mm_per_s": 2.47, "quadrupole_splitting_mm_per_s": -0.93, "Vzz_1e21_V_per_m2": 9.93, "asymmetry": 0.91, "Vzz_axis": "along c"}}}, "structure": {"cell": {"a": 4.367, "b": 4.554, "c": 9.631}, "sites": [["Mg", "1a", 0, 0, 0], ["Mg", "2r", 0, 0.5, 0.2494], ["In", "1c", 0, 0, 0.5], ["In", "1f", 0.5, 0.5, 0], ["In", "1h", 0.5, 0.5, 0.5], ["Sn", "2s", 0.5, 0, 0.2366]], "relaxed_in": "r²SCAN", "starting_structure": "a calculated one from the Alexandria database"}, "ground_state": {"method": "r²SCAN", "program": "dft", "energy_above_hull_meV_per_atom": 81, "magnetic_order": "none"}, "notes_on_the_results": {"notes": ["By Löwdin's projections, Sn's valence shell holds 1.64 s and 3.10 p electrons, of which the p orbital along the axis of Vzz holds 0.87 electrons, and the two across it 1.12 each on average. These counts move charge from anions to cations, so they compare only between sites with like neighbours, and to about 0.03 electron. In our tests such counts followed large changes of a gradient, but not always those of about 10%. In a few test crystals an s electron was worth about +3.6 mm/s of shift, and a p electron −0.4."]}, "run_times": {"this_property": ["r²SCAN single point with electric field gradients, 2 runs (8 atoms): 11 s (990 k-points) and 18 s (2,028 k-points) on 16 vCPUs (AMD EPYC).", "r²SCAN single point (8 atoms, 486 k-points): 34 s on 4 vCPUs (AMD EPYC).", "Together these used 10 vCPU-minutes."]}}